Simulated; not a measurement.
{"formula": "Ta2Te3Se", "space_group": "P-6m2", "property": "electric field gradients and quadrupole couplings", "method": {"name": "r²SCAN+rVV10", "program": "dft", "known_error": "In our tests on 74 crystals, none a known magnet or with a U, 83 quadrupole couplings lay typically 10% from the measured ones, but small ones can be far off, and in four salts with nearly degenerate d orbitals Fe's Mössbauer splittings were mostly 1.6 to 3 times too large."}, "notes": ["The gradients are for atoms at rest. Vzz is the tensor's principal value of largest size. A coupling is the size of eQVzz/h, for the isotope's tabulated quadrupole moment Q (Stone, IAEA, INDC(NDS)-0833, 2021). A site's number counts its element's sites in the structure's order.", "Spin–orbit coupling is left out, which can move the gradients at and beside Ta and Te. In our tests it moved some heavy elements' by next to nothing, and Bi's in Bi₂Se₃ by over half.", "At Te1, Te2, Te3 and Se, a coarser mesh of k-points may change the gradient by up to a quarter, or by 0.04 × 10²¹ V/m² where it is small.", "The gradients are those of the magnetic state, whose order, uneven filling of the orbitals or slight distortion can give a site a gradient or an asymmetry that the structure's symmetry forbids. Where it makes a site's atoms differ, the largest is given. An NQR line leaves out the hyperfine field of that order, which would split it.", "The remaining notes are on the crystal's structure and ground state.", "The magnetic orders were compared without spin–orbit coupling, which is strong on Ta, and can change which is lowest.", "r²SCAN+rVV10 can give a metal moments that are too large, or that the real one lacks, and can choose the wrong order."], "caution": "The crystal's structure or ground state is in some doubt; see the notes after the results.", "values": {"sites": {"Ta1": {"Vzz_1e21_V_per_m2": -16.6, "asymmetry": 0.0, "Vzz_axis": "along c", "isotope": "181Ta", "quadrupole_coupling_size_MHz": 1272, "highest_NQR_line_MHz": 273}, "Ta2": {"Vzz_1e21_V_per_m2": -19.7, "asymmetry": 0.0, "Vzz_axis": "along c", "isotope": "181Ta", "quadrupole_coupling_size_MHz": 1508, "highest_NQR_line_MHz": 323}, "Ta3": {"Vzz_1e21_V_per_m2": -20.2, "asymmetry": 0.0, "Vzz_axis": "along c", "isotope": "181Ta", "quadrupole_coupling_size_MHz": 1552, "highest_NQR_line_MHz": 333}, "Te1": {"Vzz_1e21_V_per_m2": -11.5, "asymmetry": 0.0}, "Te2": {"Vzz_1e21_V_per_m2": -10.6, "asymmetry": 0.0}, "Te3": {"Vzz_1e21_V_per_m2": -10.5, "asymmetry": 0.0}, "Se": {"Vzz_1e21_V_per_m2": -8.62, "asymmetry": 0.0}}}, "structure": {"cell": {"a": 3.621, "c": 27.703}, "sites": [["Ta", "1a", 0, 0, 0], ["Ta", "1b", 0, 0, 0.5], ["Ta", "2h", "1/3", "2/3", 0.2435], ["Te", "2g", 0, 0, 0.177], ["Te", "2g", 0, 0, 0.3101], ["Te", "2h", "1/3", "2/3", 0.4335], ["Se", "2h", "1/3", "2/3", 0.0583]], "relaxed_in": "r²SCAN+rVV10", "starting_structure": "a calculated one from the Alexandria database"}, "ground_state": {"method": "r²SCAN+rVV10", "program": "dft", "energy_above_hull_meV_per_atom": 38, "magnetic_order": "ferromagnetic", "kind_of_order_is_decided_in_this_method": false}, "notes_on_the_results": {"notes": ["By Löwdin's projections, Ta1's d orbitals hold 3.78 electrons, and dxy + dx²−y² − (dxz + dyz)/2 − dz² is −0.02, with z along the axis of Vzz; Ta2's d orbitals hold 4.09 electrons, and dxy + dx²−y² − (dxz + dyz)/2 − dz² is −0.09, with z along the axis of Vzz; Ta3's d orbitals hold 4.08 electrons, and dxy + dx²−y² − (dxz + dyz)/2 − dz² is −0.09, with z along the axis of Vzz. These counts move charge from anions to cations, so they compare only between sites with like neighbours, and to about 0.03 electron. A positive imbalance makes Vzz more positive, but uneven p orbitals, which aren't counted, often outweigh it.", "The remaining notes are on the crystal's structure and ground state.", "The crystal's relaxation began in space group P3m1 with 12 atoms in the primitive cell, and ended within 0.03 Å of the higher symmetry of space group P-6m2.", "The magnetic order is undecided, since the lowest states are too close to rank with confidence.", "The Ta ions lie on a symmetry axis and, by a rough count from the net moment, may have their d level partly filled, and no run started from a Jahn–Teller distortion that alternates from ion to ion. So r²SCAN+rVV10 could have missed a gap that needs such a distortion, or an order of the orbitals or charges.", "Spin–orbit coupling takes the ground state's density of states at the Fermi level from 0.43 to 0.63 per eV per atom. So large a change may come from a sharp peak, and is then unreliable."]}, "run_times": {"this_property": ["r²SCAN+rVV10 single point with electric field gradients, 2 runs (12 atoms, spin-polarised): 44 s (392 k-points) and 2.5 min (900 k-points) on 16 vCPUs.", "r²SCAN+rVV10 single point (12 atoms, 392 k-points, spin-polarised): 81 s on 16 vCPUs (AMD EPYC).", "Together these used 74 vCPU-minutes."]}}